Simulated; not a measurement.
{"formula": "SrZrO3", "space_group": "I4/mcm", "property": "point defect", "of": {"defect": "Al on Zr's site"}, "method": {"name": "HSE06 supercell at one k-point, with the atoms held where r²SCAN left them after a search in PBEsol, and corrected for its size", "program": "VASP 6.6.1, with our DFT code for the band gap and the permittivities, and pydefect 0.10.1 for the correction", "known_error": "Only two deep acceptors' levels were checked, which were 0.06 and 0.13 eV deeper than measured; it binds localised holes less deeply than our study in r²SCAN, by up to 2 eV in the widest gaps."}, "notes": ["Charges from +3 to −1 were calculated, in a supercell of 60 atoms whose images lie 10.0 Å apart. There, at one mean-value k-point, away from Γ, VASP relaxed 16 defect structures with PBEsol, and then, with r²SCAN, the best at each charge that the defect held. A relaxation stops, often at its first step in the second functional, once it is predicted to gain under 4 meV more in the first or 8 meV in the second, and that gain is counted. One that runs out of steps may have up to 50 meV left. The size correction (after Kumagai and Oba) uses a static permittivity of 30 to 52 by axis.", "This Al has no valence electron left to give once the defect's charge is −1, so at +1 the further holes are on the host's atoms, some of which may have formed a new bond. Only the nearest neighbours are listed, so longer bonds may be left out.", "The remaining notes are on the crystal's structure and ground state.", "A real form can lie above another if it is made at high pressure or temperature. DFT can also misrank two forms, as r²SCAN puts rutile above anatase, and hcp Co above bcc.", "The gap in r²SCAN is typically 20 to 30% too narrow, by our tests."], "caution": "Some of these results are doubtful; see the notes after them.", "values": {"host_band_gap_eV": 5.22, "stable_charges": [2, 1, -1], "transition_levels": [{"charges": "+2/+1", "above_valence_band_eV": 0.81, "below_conduction_band_eV": 4.41}, {"charges": "+1/-1", "above_valence_band_eV": 1.22, "below_conduction_band_eV": 4.01}]}, "structure": {"cell": {"a": 5.771, "c": 8.358}, "sites": [["Sr", "4b", 0, 0.5, 0.25], ["Zr", "4c", 0, 0, 0], ["O", "4a", 0, 0, 0.25], ["O", "8h", 0.192, 0.692, 0]], "relaxed_in": "r²SCAN", "starting_structure": "a calculated one from the Materials Project"}, "ground_state": {"method": "r²SCAN", "program": "our DFT code", "energy_above_hull_meV_per_atom": 10, "magnetic_order": "none"}, "notes_on_the_results": {"notes": ["The perfect crystal gains by a distortion that a defect or a carrier set off in another calculation, so it is probably unstable at 0 K, and these numbers are for the undistorted form.", "VASP then ran HSE06 on five of the defect's structures and on the perfect cell, with the atoms held. Those are the states that were stable in r²SCAN or might become so, and the hybrid hasn't tested any other charge. The valence-band top is the perfect cell's highest level, moved by r²SCAN's step from its k-point to the true top, and the gap of 5.2 eV is HSE06's by our DFT code.", "As the Fermi level rises through the gap, the defect's charge goes from +2 to +1, then −1. (+2/+1) lies 0.81 eV above the valence-band top and 4.41 eV below the conduction-band bottom. (+1/−1) lies 1.22 eV above the valence-band top and 4.01 eV below the conduction-band bottom. It takes more than one electron at once (negative U), and there the charge 0 lies 0.33 eV higher.", "Counting from the valence-band top, the study from r²SCAN's energies, in the same gap, has (+2/+1) at 0.92 eV; (+1/0) unsettled at 0.97 eV; (0/−1) at 1.21 eV. That study's energy at a charge of 0 isn't plain r²SCAN's, whose self-interaction tends to spread a carrier. The trapped hole's energy is taken from its orbital, as calculated in the same structure without that carrier.", "At a charge of −1, it has 6 O at 1.96 to 2.01 Å, where Zr had 6 O at 2.09 Å. At a charge of +1, it has 6 O at 1.80 to 2.11 Å, where Zr had 6 O at 2.09 Å, and lies 0.3 Å off the site, and one O atom has moved 1.0 Å off its site. At a charge of +2, with one unpaired electron and 79% of the atoms' spin on two O, it has 5 O at 1.77 to 2.03 Å, where Zr had 6 O at 2.09 Å (of which 1 O is now 2.31 Å away), and lies 0.5 Å off the site, and one O atom has moved 1.3 Å off its site.", "At a charge of +1, HSE06 leaves a force of 1.0 eV/Å, net of any in the perfect cell, on an atom, so that state might gain up to some tenths of an eV by relaxing. With self-interaction taken out, the study in r²SCAN traps a hole 1.21 eV from the valence-band top, at a charge of 0. Methods can differ by half an eV or more on such a carrier, even on one structure.", "HSE06 often makes so wide a gap too narrow, by a few tenths of an eV or, in the widest, by over 2 eV, so levels may lie further from one edge or both than is given, and one just inside the true gap may be missed.", "The remaining notes are on the crystal's structure and ground state.", "The crystal lies 10 meV per atom above another structure of this formula, a measured one (COD 1528398) in space group Pnma."]}, "run_times": {"this_property": ["Our DFT code, r²SCAN single point (10 atoms, 75 k-points): 4 s on 4 vCPUs (AMD EPYC).", "Our DFT code, HSE06 single point with band energies (10 atoms, 75 k-points, bands at 3 k-points): 31 s on 16 vCPUs (AMD EPYC).", "Our DFT code, r²SCAN single point with band energies (10 atoms, 5×5×5 k-mesh, bands at 4 k-points): 5 s on 4 vCPUs (AMD EPYC).", "Our DFT code, r²SCAN DFPT Γ-point phonons, permittivity and Born charges with their ground state (10 atoms, 75 k-points, further k-points of its own for the field's response): 15 s on 16 vCPUs (AMD EPYC).", "pydefect, finite-size charge corrections, 29 runs: 1 to 3 s each on 4 vCPUs (AMD EPYC), summing to 59 s.", "Its runs, timed or not, include those on the perfect crystal, and the semilocal search for the defect's structures."]}}